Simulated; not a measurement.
{"formula": "Ga2AsP", "space_group": "P-4m2", "property": "band gap under pressure", "method": {"name": "r²SCAN, from cells of slightly less and more volume with the shape and atoms relaxed, at 0 K", "program": "dft", "known_error": "In our tests of r²SCAN on nine mostly stiff crystals without moments, the gap's dE/d ln V was on average 1.0 eV from the measured one and its dE/dP 7 meV per GPa, though a soft crystal's error per GPa can be many times that."}, "notes": ["The remaining notes are on the crystal's structure and ground state.", "The gap in r²SCAN is typically 20 to 30% too narrow, by our tests."], "caution": "Some of these results are doubtful; see the notes after them.", "values": {"gap_slope_with_pressure_meV_per_GPa": null, "gap_slope_with_log_volume_eV": null, "least_direct_gap_slope_with_log_volume_eV": null, "hydrostatic_bulk_modulus_GPa": 79.9}, "structure": {"cell": {"a": 3.929, "c": 5.559}, "sites": [["Ga", "2g", 0, 0.5, 0.2585], ["As", "1a", 0, 0, 0], ["P", "1c", 0.5, 0.5, 0.5]], "relaxed_in": "r²SCAN", "starting_structure": "an ordered model of a disordered alloy, made by putting other elements into a structure from the Materials Project or the Crystallography Open Database and relaxing it with the learned potential PET-OMat"}, "ground_state": {"method": "r²SCAN", "program": "dft", "energy_above_hull_meV_per_atom": 8, "band_gap_eV": 1.55, "magnetic_order": "none"}, "notes_on_the_results": {"notes": ["With 2% less and more volume (steps of 0.02 in ln V), and the shape and atoms relaxed, the pressure changes by +1.67 and −1.53 GPa, which is a bulk modulus of 79.9 GPa. Each 1% of volume changes a by 0.34% and c by 0.33%.", "The r²SCAN gap changes by −46 meV when squeezed and by −123 meV when stretched. Those make no single slope. The squeezed side alone gives a dE/d ln V of 2.31 eV and the stretched side −6.13, and neither counts as a result.", "The least direct gap changes by +97 meV when squeezed and by −144 meV when stretched. Those make no single slope. The squeezed side alone gives a dE/d ln V of −4.83 eV and the stretched side −7.18, and neither counts as a result."]}, "run_times": {"this_property": ["r²SCAN relaxation in a fixed cell, 5 runs (4 atoms, 490 k-points): from 6 s (1 step) to 9 s (2 steps) on 4 vCPUs (AMD EPYC), summing to 39 s.", "r²SCAN single point with band energies, 3 runs (4 atoms, 96 k-points): from 4 s (bands at 49 k-points) to 6 s (bands at 48 k-points) on 4 vCPUs (AMD EPYC), summing to 14 s.", "Together these used 3.5 vCPU-minutes."]}}